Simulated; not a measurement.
{"formula": "C17H13ClO2", "space_group": "P2_1", "property": "effective masses", "method": {"name": "r²SCAN+rVV10 without spin–orbit coupling or phonons, as the bare bands' conductivity masses, averaged over each edge's carriers at 300 K", "program": "The DFT code and BoltzTraP2 26.3.1"}, "notes": ["A carrier's mass is the harmonic mean over directions.", "The distance to the next band is the least at one k-point, among the states within 0.1 eV of the edge.", "Values are capped at 50 mₑ. A heavier mass is only rough, and the interpolation's noise can make it far too light.", "Coordinates of k are in the reciprocal axes of the conventional cell.", "The remaining notes are on the crystal's structure and ground state.", "In a crystal of molecules, the gap in r²SCAN+rVV10 was typically 35 to 45% narrower than by G₀W₀ in our tests."], "values": {"electron_mass_mₑ": 3.8, "electron_masses_by_direction_mₑ": {"along a": 1.6, "along b": 5.5, "normal to the ab plane": "over 50"}, "electron_density_of_states_mass_mₑ": 5.8, "effective_density_of_conduction_states_at_300_K_per_cm3": 3.5e+20, "conduction_bottom_at": "near k = (0, 0.33, 0)", "distance_to_the_next_conduction_band_eV": 0.0, "hole_mass_mₑ": 4.9, "hole_masses_by_direction_mₑ": {"at 3° from the normal to the bc plane": 2.7, "along b": 5.0, "at 3° from c": 20}, "hole_density_of_states_mass_mₑ": 4.7, "effective_density_of_valence_states_at_300_K_per_cm3": 2.6e+20, "valence_top_at": "zone-boundary point k = (0, 0, 0.5)", "distance_to_the_next_valence_band_eV": 0.0}, "structure": {"cell": {"a": 7.858, "b": 5.216, "c": 16.07, "beta": 98.08}, "sites": [["C", "2a", -0.0051, -0.0132, 0.3644], ["C", "2a", 0.0473, 0.8169, 0.4302], ["C", "2a", 0.0606, 0.3289, 0.2646], ["C", "2a", 0.0851, 0.5376, 0.8242], ["C", "2a", 0.1155, 0.1606, 0.34], ["C", "2a", 0.1337, 0.7596, 0.9655], ["C", "2a", 0.1812, 0.4959, 0.6808], ["C", "2a", 0.167, 0.5559, 0.9143], ["C", "2a", 0.1962, 0.6537, 0.7596], ["C", "2a", 0.2126, 0.7725, 0.0485], ["C", "2a", 0.2145, 0.8232, 0.4718], ["C", "2a", 0.2804, 0.3636, 0.9471], ["C", "2a", 0.2823, 0.1679, 0.3822], ["C", "2a", 0.3178, 0.3827, 0.6559], ["C", "2a", 0.325, 0.5789, 0.0793], ["C", "2a", 0.3321, 0, 0.4485], ["C", "2a", 0.3609, 0.3739, 0.0296], ["H", "2a", 0.0425, 0.1775, 0.5512], ["H", "2a", 0.0435, 0.9075, 0.941], ["H", "2a", 0.0575, 0.3361, 0.8082], ["H", "2a", 0.1388, 0.5012, 0.2636], ["H", "2a", 0.1879, 0.931, 0.0887], ["H", "2a", 0.2524, 0.6912, 0.5232], ["H", "2a", 0.3078, 0.2655, 0.5997], ["H", "2a", 0.3048, 0.2023, 0.9079], ["H", "2a", 0.3292, 0.688, 0.7866], ["H", "2a", 0.3733, 0.3048, 0.3629], ["H", "2a", 0.4442, 0.4051, 0.6917], ["H", "2a", 0.4489, 0.2242, 0.0549], ["H", "2a", 0.4623, 0.0057, 0.4815], ["O", "2a", 0.0698, 0.1859, 0.1895], ["O", "2a", 0.1139, 0.8968, 0.7405], ["Cl", "2a", 0.4259, 0.5959, 0.1829]], "relaxed_in": "r²SCAN+rVV10", "starting_structure": "a measured one from the Crystallography Open Database"}, "ground_state": {"method": "r²SCAN+rVV10", "program": "dft", "energy_above_hull_meV_per_atom": 239, "magnetic_order": "none"}, "notes_on_the_results": {"notes": ["Electrons, whose edge lies at a point near k = (0, 0.33, 0): 1.63 mₑ along a, 5.54 along b and 410 normal to the ab plane, with a harmonic mean of 3.76. Their density-of-states mass, with all bands and valleys, is 5.85 mₑ. At the edge's own wavevector, the next band lies 0.17 eV higher. Among the states within 0.1 eV of the edge, that vertical distance falls to zero.", "The remaining notes are on the crystal's structure and ground state.", "Its volume ends 5% smaller than in the measured structure from which it began. The calculation leaves out thermal and zero-point expansion."], "on_the_method": {"known_error": "We have no test on crystals of molecules or on bands as narrow as its electrons' and holes', whose masses depend strongly on the functional, and whose real carriers often hop as small polarons."}}, "run_times": {"this_property": ["r²SCAN+rVV10 single point with band energies, 6 runs (66 atoms, 18 k-points): from 8 s (bands at 1 k-point) to 3.0 min (bands at 320 k-points) on 16 vCPUs, summing to 8.9 min.", "BoltzTraP2, band interpolation and Boltzmann transport (66 atoms, 7 bands, 442 irreducible k-points): 3 s on 4 vCPUs (Intel Xeon).", "Together these used 2.4 vCPU-hours."]}}